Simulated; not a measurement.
{"formula": "C18H12N2O4", "space_group": "P-1", "property": "orbital make-up of the electronic states", "method": {"name": "r²SCAN+rVV10, with Löwdin's projections of the states", "program": "our DFT code", "known_error": "In our tests on 61 crystals, our DFT code and VASP agreed within 0.05 eV on a centre and 1 point on a share nine times in ten, but another choice of orbitals often changes a share by 10 to 60% of itself, and typically moves a centre by 0.1 eV, or by 0.3 for an early metal's d and 0.7 for a metal's p."}, "notes": ["Our DFT code projects the states on free atoms' orbitals, made orthogonal by Löwdin's method, and our own script averages over energy, so counts and shares are approximate.", "A shell's centre is the mean energy of the middle 80% of its filled states, over all its element's atoms, and its marks are the means around their 10% and 90% points. Its count includes its share of the bonds, so a formally empty shell has one too.", "What a shell has below the lowest energy that is counted, as in the 2s bands of N, O and F, is left out, so its count can be short.", "Energies are from the valence-band top, and states are counted down to −12 eV. A shell may have gaps between its marks, so its centre is a mean and needn't be a level. Weight in a distant band can pull a mark far out, and the centre too.", "The shares of the highest filled and the lowest empty state are means over any states that are degenerate with them. Those within 0.3 eV can differ, since a flatter band nearby can outweigh that state.", "The rest of the states lies in shells that aren't named, such as most elements' outer s, or in no orbital, as between the atoms.", "The remaining notes are on the crystal's structure and ground state.", "In a crystal of molecules, the gap in r²SCAN+rVV10 was typically 35 to 45% narrower than by G₀W₀ in our tests."], "structure": {"cell": {"a": 5.629, "b": 6.945, "c": 10.095, "alpha": 105.07, "beta": 105.59, "gamma": 94.86}, "sites": [["C", "2i", 0.0179, 0.2796, 0.0856], ["C", "2i", 0.0586, 0.3378, 0.2417], ["C", "2i", 0.081, 0.8314, 0.2111], ["C", "2i", 0.1549, 0.2692, 0.8784], ["C", "2i", 0.206, 0.324, 0.0267], ["C", "2i", 0.2187, 0.8212, 1.004], ["C", "2i", 0.2677, 0.878, 0.1521], ["C", "2i", 0.3119, 0.284, 0.5235], ["C", "2i", 0.3598, 0.4555, 0.47], ["H", "2i", 0.1177, 0.875, 0.3268], ["H", "2i", 0.2485, 0.5691, 0.505], ["H", "2i", 0.2983, 0.3043, 0.8312], ["H", "2i", 0.3604, 0.8547, 0.9552], ["H", "2i", 0.3892, 0.402, 0.0969], ["H", "2i", 0.4504, 0.9583, 0.2221], ["O", "2i", 0.1015, 0.6623, 0.6988], ["O", "2i", 0.3068, 0.3935, 0.3177], ["N", "2i", 0.2825, 0.1472, 0.5654]], "relaxed_in": "r²SCAN+rVV10", "starting_structure": "a measured one from the Crystallography Open Database"}, "values": {"filled_shells": {"C 2p": {"electrons_per_atom": 2.7, "centre_eV": -4.54, "lower_mark_eV": -9.3, "upper_mark_eV": -0.7}, "H 1s": {"electrons_per_atom": 0.7, "centre_eV": -5.22, "lower_mark_eV": -9.3, "upper_mark_eV": -2.4}, "O 2p": {"electrons_per_atom": 4.4, "centre_eV": -4.02, "lower_mark_eV": -8.3, "upper_mark_eV": -1.1}, "N 2p": {"electrons_per_atom": 3.4, "centre_eV": -3.04, "lower_mark_eV": -4.0, "upper_mark_eV": -2.3}}, "shares_within_0.3_eV_of_the_valence_band_top_percent": {"C 2p": 98, "O 2p": 1}, "shares_within_0.3_eV_of_the_conduction_band_bottom_percent": {"C 2p": 74, "O 2p": 21, "H 1s": 1, "N 2p": 1, "the rest": 4}, "shares_of_the_highest_filled_state_percent": {"C 2p": 99}, "shares_of_the_lowest_empty_state_percent": {"C 2p": 74, "O 2p": 22, "the rest": 4}}, "ground_state": {"method": "r²SCAN+rVV10", "program": "our DFT code", "energy_above_hull_meV_per_atom": 294, "magnetic_order": "none"}, "notes_on_the_results": {"notes": ["The remaining notes are on the crystal's structure and ground state.", "Its volume ends 8% smaller than in the measured structure from which it began. The calculation leaves out thermal and zero-point expansion."]}, "run_times": {"this_property": ["Our DFT code, r²SCAN+rVV10 single point with density of states (36 atoms, 60 k-points, 594-point k-mesh for the density of states): 86 s on 16 vCPUs (AMD EPYC)."]}}